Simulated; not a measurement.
{"formula": "Ca2Ni3PdP4", "space_group": "P-4m2", "property": "plasma frequency and Fermi velocity", "method": {"name": "r²SCAN", "program": "The DFT code and BoltzTraP2 26.3.1", "known_error": "In our tests on 28 metals, its plasma frequencies missed the measured ones by 13% in the median and were mostly too high, most of all in the magnets Fe and FeSn, at 1.7 and 2.6 times the measured."}, "notes": ["BoltzTraP2 interpolated the bands from 324 irreducible k-points. The sums over the Fermi surface are at 300 K, without spin–orbit coupling. The plasma frequency is Drude's, unscreened. All electrons are taken to have one mean free path λ, which isn't calculated. Correlations that make electrons heavier are left out."], "structure": {"cell": {"a": 4.01, "c": 9.306}, "sites": [["Ca", "2g", 0, 0.5, 0.2582], ["Ni", "1a", 0, 0, 0], ["Ni", "2g", 0, 0.5, 0.6137], ["Pd", "1b", 0.5, 0.5, 0], ["P", "1c", 0.5, 0.5, 0.5], ["P", "1d", 0, 0, 0.5], ["P", "2g", 0, 0.5, 0.8565]], "relaxed_in": "r²SCAN", "starting_structure": "a calculated one from the Alexandria database"}, "values": {"plasma_frequency_eV": 3.71, "rms_fermi_velocity_1e5_m_per_s": 3.69, "resistivity_times_mean_free_path_1e-16_ohm_m2": 15.4, "lowest_plasma_frequency_eV": 2.9, "highest_plasma_frequency_eV": 4.05, "resistivity_times_mean_free_path_along_best_axis_1e-16_ohm_m2": 13.2, "resistivity_times_mean_free_path_along_worst_axis_1e-16_ohm_m2": 23.6}, "ground_state": {"method": "r²SCAN", "program": "dft", "energy_above_hull_meV_per_atom": 56, "magnetic_order": "none"}, "notes_on_the_results": {"notes": ["The plasma frequency is 4.05 eV in the ab plane and 2.90 along c, with a root mean square of 3.71. On their own k-mesh, these sums have 0.58 states per eV and atom at the Fermi level.", "The resistivity times λ is 13.2 × 10⁻¹⁶ Ω m² in the ab plane and 23.6 along c, with a harmonic mean of 15.4."]}, "run_times": {"this_property": ["r²SCAN single point with band energies (10 atoms, 294 k-points, bands at 60 k-points): 27 s on 4 vCPUs (AMD EPYC).", "r²SCAN single point with band energies, 4 runs (10 atoms, 294 k-points): from 12 s (bands at 135 k-points) to 19 s (bands at 320 k-points) on 16 vCPUs (AMD EPYC), summing to 62 s.", "BoltzTraP2, band interpolation and Boltzmann transport, 3 runs (10 atoms, 6 bands): from 5 s (60 irreducible k-points) to 7 s (324 irreducible k-points) on 4 vCPUs (AMD EPYC), summing to 19 s.", "Together these used 20 vCPU-minutes."]}}